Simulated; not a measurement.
{"formula": "MgZnS2", "space_group": "P3m1", "property": "surface energy and band edges", "of": {"face": "(1 0 -1 0)", "terminations": ["MgS, with ZnS at 1.13 Å beneath it as cut", "ZnS, with MgS at 1.13 Å beneath it as cut"]}, "method": {"name": "r²SCAN on a slab, with HSE06 for the band edges that are marked so", "program": "dft", "known_error": "In our tests on ten faces, ionisation energies were on average 0.4 eV off in HSE06 and 0.8 in r²SCAN, and up to 1.1 and 1.7 too low (MgO), and seven faces' affinities 0.3 and 0.4 eV off on average, and up to 0.9 and 1.2; the surface energy is untested."}, "notes": ["The band edges are the crystal's own, and leave out the face's states in the gap, which either side may hold.", "The cut breaks 4.0 Mg–S (2.41 Å) and 4.0 Zn–S (2.38 Å) bonds per nm², for the two new faces together.", "The slab's two sides differ, so its energy and stress are their means, and any pair of numbers is in the order of the terminations.", "The slab is bare and stoichiometric. A learned potential (PET-OMat) chose its cut and starting positions, from which r²SCAN relaxed it, with its middle held. A reconstruction may have been missed.", "The remaining notes are on the crystal's structure and ground state.", "The gap in r²SCAN is typically 20 to 30% too narrow, by our tests."], "values": {"mean_surface_energy_J_per_m2": 0.54, "ionisation_energy_eV": [5.98, 7.03], "electron_affinity_eV": [2.94, 3.99], "ionisation_energy_hse06_eV": [6.43, 7.46], "electron_affinity_hse06_eV": [2.77, 3.79], "filled_surface_states_above_valence_top_eV": 0.25, "mean_tensile_surface_stress_averaged_over_directions_N_per_m": 0.1, "outer_atoms_move_out_from_slab_middle_A": [{"Mg": -0.35, "S": 0.02}, {"Zn": -0.6, "S": 0.24}]}, "structure": {"cell": {"a": 3.91, "c": 6.384}, "sites": [["Mg", "1a", 0, 0, 0], ["Zn", "1b", "1/3", "2/3", 0.498], ["S", "1a", 0, 0, 0.6145], ["S", "1b", "1/3", "2/3", 0.132]], "relaxed_in": "r²SCAN", "starting_structure": "a calculated one from the Open Quantum Materials Database", "slab": {"atoms": 28, "thickness_A": 23.7, "surface_cell": {"a": 3.91, "b": 6.38, "gamma": 90.0}}}, "ground_state": {"method": "r²SCAN", "program": "dft", "energy_above_hull_meV_per_atom": 32, "magnetic_order": "none"}, "run_times": {"this_property": ["The learned potential PET-OMat, first guess at the structure, which DFT may not use (4 atoms): 12 s on 4 vCPUs (AMD EPYC).", "The learned potential PET-OMat, screening and relaxations of candidate slabs, 4 runs (at most 128 atoms): from 43 s (1 face) to 3.0 min (12 faces) on 16 vCPUs, summing to 5.6 min.", "r²SCAN single point, 9 runs (cell with vacuum): from 12 s (40 atoms, 12 k-points) to 4.6 min (44 atoms, 70 k-points) on 16 vCPUs, summing to 9.0 min.", "r²SCAN single point, 9 runs: from 11 s (4 atoms, 180 k-points) to 1.8 min (4 atoms, 2,800 k-points) on 4 vCPUs (Intel Xeon), summing to 5.1 min.", "r²SCAN relaxation in a fixed cell, 6 runs (cell with vacuum): from 15 s (20 atoms, 15 k-points, 4 steps) to 79 s (56 atoms, 6 k-points, 8 steps) on 16 vCPUs (Intel Xeon), summing to 4.3 min.", "r²SCAN single point with band energies, 3 runs (cell with vacuum): from 50 s (28 atoms, 24 k-points, bands at 26 k-points) to 3.2 min (80 atoms, 9 k-points, bands at 17 k-points) on 16 vCPUs (Intel Xeon), summing to 5.2 min.", "r²SCAN single point with band energies, 2 runs (4 atoms, bands at 1 k-point): 5 s (75 k-points) and 6 s (108 k-points) on 4 vCPUs (Intel Xeon).", "HSE06 single point with band energies (4 atoms, 75 k-points, bands at 1 k-point): 13 s on 16 vCPUs (Intel Xeon).", "HSE06 single point, 3 runs (cell with vacuum): from 22 s (28 atoms, 4 k-points) to 2.5 min (56 atoms, 4 k-points) on 16 vCPUs (Intel Xeon), summing to 3.4 min.", "Together these used 7.7 vCPU-hours.", "These runs were for 4 cuts of its faces together."]}}